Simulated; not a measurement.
{"formula": "BiAlGeO5", "space_group": "C2/c", "property": "refractive index and optical absorption", "method": {"name": "r²SCAN by independent particles, moved to HSE06's gap, without excitons, local fields, phonons or spin–orbit coupling", "program": "dft", "known_error": "In our tests on 54 crystals with direct gaps over 1.2 eV, it missed the refractive index measured below the gap by 3% on average, while Abbe numbers were about a quarter too high, and absorption near the edge was often only half the measured."}, "notes": ["If p, d or f levels of Bi form a band edge, spin–orbit coupling mixes them, which can brighten a weak or forbidden transition, though not one that parity forbids, and can shrink the spread between polarisations.", "The onsets share the error of HSE06's gap. In our tests on 56 compounds of Tl, Pb or Bi, HSE06 without spin–orbit coupling missed the measured gap by 0.5 eV on average, and was usually too wide.", "Coordinates of k are in the reciprocal axes of the conventional cell.", "The remaining notes are on the crystal's structure and ground state.", "With spin–orbit coupling a gap in r²SCAN is usually too narrow, so it needn't be nearer the real one than the gap without."], "caution": "Some of these results are doubtful; see the notes after them.", "structure": {"cell": {"a": 6.626, "b": 8.868, "c": 6.948, "beta": 112.59}, "sites": [["Bi", "4e", 0, 0.3092, 0.25], ["Al", "4a", 0, 0, 0], ["Ge", "4e", 0, 0.6778, 0.25], ["O", "4e", 0, 0.0676, 0.25], ["O", "8f", 0.1051, 0.205, 0.6029], ["O", "8f", 0.2002, 0.4322, 0.9319]], "relaxed_in": "r²SCAN", "starting_structure": "a calculated one from the Alexandria database"}, "values": {"refractive_index_at_long_wavelengths": 2.06, "electronic_permittivity": 4.24, "refractive_index_at_589_nm": 2.11, "refractive_index_at_589_nm_by_polarisation": {"at 16° from a": 2.08, "along b": 2.13, "at 39° from c": 2.13}, "birefringence_at_long_wavelengths": 0.059, "birefringence_at_589_nm": 0.057, "abbe_number": 27, "onset_of_direct_absorption_at_1_per_μm_eV": 4.14, "onset_above_band_gap_eV": 0.45, "onset_of_direct_absorption_at_10_per_μm_eV": 4.62, "direct_absorption_at_589_nm_per_μm": 0, "efficiency_of_an_ideal_solar_cell_0.5_μm_thick_by_direct_absorption_percent": 0.1}, "ground_state": {"method": "r²SCAN", "program": "dft", "energy_above_hull_meV_per_atom": 38, "magnetic_order": "none"}, "notes_on_the_results": {"notes": ["Every transition is moved up by 0.73 eV, which makes the least direct gap 3.73 eV, as in HSE06. The band gap in HSE06 is 3.69 eV, and without phonons nothing is absorbed between the two.", "The transition across r²SCAN's least direct gap, at a point near k = (0.12, 0, −0.14), is weak: its Kane energy 2|p|²/m is 0.02 eV, as a mean over polarisations. The first transition at that point whose mean Kane energy is 1 eV or more lies 1.89 eV higher.", "Direct absorption that is under 1 per μm, but can still matter in a thick piece, begins at the least direct gap of 3.73 eV.", "Some polarisation reaches 1 per μm at 4.01 eV, and at 4.23 eV all of them do, a spread of 0.22 eV. The first polarisation lies along b and the last nearly perpendicular to the ab plane, 90° apart.", "Up to 11 eV, the mean ε₂, smoothed by 0.1 eV, has a peak of 6.7 at 7.7 eV.", "Spin–orbit coupling, which is left out, narrows the least direct gap by 0.40 eV, and may move the onsets by as much.", "The remaining notes are on the crystal's structure and ground state.", "Another structure of this formula, one built by analogy with a form of YAlGeO₅, in space group Pbam, lies 25 meV per atom below the crystal.", "Without spin–orbit coupling, a wide gap in r²SCAN of an oxide of Bi is typically within about 10% of the measured edge of absorption."]}, "run_times": {"this_property": ["HSE06 single point with band energies (16 atoms, 48 k-points, bands at 5 k-points): 22 s on 16 vCPUs (AMD EPYC).", "r²SCAN single point with independent-particle optics (16 atoms, 100 k-points, 106 bands, k·p interpolation between the k-points): 54 s on 4 vCPUs (AMD EPYC).", "r²SCAN single point with independent-particle optics (16 atoms, 100 k-points, 1 k-point for the optics, 25 empty bands): 19 s on 4 vCPUs (AMD EPYC).", "Together these used 11 vCPU-minutes."]}}